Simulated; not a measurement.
{"formula": "CsTlBr4", "space_group": "P2_12_12_1", "property": "band gap under pressure", "method": {"name": "r²SCAN+rVV10, from cells of slightly less and more volume with the shape and atoms relaxed, at 0 K", "program": "dft", "known_error": "In our tests of r²SCAN on nine mostly stiff crystals without moments, the gap's dE/d ln V was on average 1.0 eV from the measured one and its dE/dP 7 meV per GPa, though a soft crystal's error per GPa can be many times that."}, "notes": ["The slopes leave out spin–orbit coupling, which can change them.", "The remaining notes are on the crystal's structure and ground state.", "The gap of a halide in r²SCAN+rVV10 is typically 25 to 35% too narrow, by our tests."], "values": {"gap_slope_with_pressure_meV_per_GPa": -185, "gap_slope_with_log_volume_eV": 2.16, "least_direct_gap_slope_with_log_volume_eV": 2.16, "hydrostatic_bulk_modulus_GPa": 11.7}, "structure": {"cell": {"a": 6.71, "b": 7.519, "c": 17.479}, "sites": [["Cs", "4a", 0.0909, 0.0413, 0.3674], ["Tl", "4a", 0.0826, 0.033, 0.6308], ["Br", "4a", 0.042, 0.0371, 0.1575], ["Br", "4a", 0.0815, 0.3022, 0.9574], ["Br", "4a", 0.0808, 0.6046, 0.7382], ["Br", "4a", 0.0891, 0.3263, 0.5507]], "relaxed_in": "r²SCAN+rVV10", "starting_structure": "a calculated one from the Materials Project"}, "ground_state": {"method": "r²SCAN+rVV10", "program": "dft", "energy_above_hull_meV_per_atom": 4, "band_gap_eV": 2.13, "band_gap_with_spin_orbit_eV": 2.06, "magnetic_order": "none"}, "notes_on_the_results": {"notes": ["With 2% less and more volume (steps of 0.02 in ln V), and the shape and atoms relaxed, the pressure changes by +0.25 and −0.22 GPa, which is a bulk modulus of 11.7 GPa. Each 1% of volume changes a by 0.37%, b by 0.30% and c by 0.33%.", "The r²SCAN+rVV10 gap changes by −44 meV when squeezed and by +43 meV when stretched, so dE/d ln V is 2.16 eV and dE/dP is −184.9 meV per GPa.", "The gap stays direct, so the least direct gap has nearly the same slope."]}, "run_times": {"this_property": ["r²SCAN+rVV10 relaxation in a fixed cell, 8 runs (24 atoms, 48 k-points): from 31 s (3 steps) to 51 s (5 steps) on 16 vCPUs (AMD EPYC), summing to 5.4 min.", "r²SCAN+rVV10 single point with band energies, 3 runs (24 atoms, 12 k-points, bands at 31 k-points): 13 to 24 s each on 16 vCPUs (AMD EPYC), summing to 59 s.", "Together these used 1.7 vCPU-hours."]}}